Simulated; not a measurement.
{"formula": "LaBiO4", "space_group": "C2/c", "property": "point defect", "of": {"defect": "Mg on La's site"}, "method": {"name": "HSE06 supercell at one k-point, with the atoms held where r²SCAN left them after a search in PBEsol, and corrected for its size", "program": "VASP 6.6.1, with our DFT code for the band gap and the permittivities, and pydefect 0.10.1 for the correction", "known_error": "Only two deep acceptors' levels were checked, which were 0.06 and 0.13 eV deeper than measured."}, "notes": ["Charges from +3 to −1 were calculated, in a supercell of 60 atoms whose images lie 10.5 Å apart. There, at one mean-value k-point, away from Γ, VASP relaxed 16 defect structures with PBEsol, and then, with r²SCAN, the best at each charge that the defect held. A relaxation stops, often at its first step in the second functional, once it is predicted to gain under 4 meV more in the first or 8 meV in the second, and that gain is counted. One that runs out of steps may have up to 50 meV left. The size correction (after Kumagai and Oba) uses a static permittivity of 14 to 22 by axis.", "This Mg has no valence electron left to give once the defect's charge is −1, so at +1 and +3 the further holes are on the host's atoms. Only the nearest neighbours are listed, so longer bonds may be left out.", "The remaining notes are on the crystal's structure and ground state.", "The gap in r²SCAN is typically 20 to 30% too narrow, by our tests."], "caution": "Some of these results are doubtful; see the notes after them.", "structure": {"cell": {"a": 7.433, "b": 11.575, "c": 5.333, "beta": 128.98}, "sites": [["La", "4e", 0, 0.139, 0.25], ["Bi", "4e", 0, 0.5952, 0.25], ["O", "8f", 0.159, 0.2882, 0.6624], ["O", "8f", 0.2306, 0.4706, 0.2215]], "relaxed_in": "r²SCAN", "starting_structure": "a calculated one from the Open Quantum Materials Database"}, "values": {"host_band_gap_eV": 2.45, "stable_charges": [3, 2, 1, -1], "transition_levels": [{"charges": "+3/+2", "above_valence_band_eV": 1.1, "below_conduction_band_eV": 1.35}, {"charges": "+2/+1", "above_valence_band_eV": 1.15, "below_conduction_band_eV": 1.3}, {"charges": "+1/-1", "above_valence_band_eV": 1.26, "below_conduction_band_eV": 1.19}]}, "ground_state": {"method": "r²SCAN", "program": "our DFT code", "energy_above_hull_meV_per_atom": 18, "magnetic_order": "none"}, "notes_on_the_results": {"notes": ["VASP then ran HSE06 on six of the defect's structures and on the perfect cell, with the atoms held. Those are the states that were stable in r²SCAN or might become so, and the hybrid hasn't tested any other charge. The valence-band top is the perfect cell's highest level, moved by r²SCAN's step from its k-point to the true top, and the gap of 2.5 eV is HSE06's by our DFT code. These values leave out spin–orbit coupling, which widens the ground state's gap by 0.03 eV.", "As the Fermi level rises through the gap, the defect's charge goes from +3 to +2, then +1, then −1. (+3/+2) lies 1.10 eV above the valence-band top and 1.35 eV below the conduction-band bottom. (+2/+1) lies 1.15 eV above the valence-band top and 1.30 eV below the conduction-band bottom. (+1/−1) lies 1.26 eV above the valence-band top and 1.19 eV below the conduction-band bottom. It takes more than one electron at once (negative U), and there the charge 0 lies 0.31 eV higher.", "Counting from the valence-band top, the study from r²SCAN's energies, in the same gap, has (+3/+2) at 1.02 eV; (+2/−1) at 1.20 eV.", "At a charge of −1, it has 4 O at 2.07 to 2.10 Å, where La had 8 O at 2.42 to 2.73 Å (of which 4 O are now 2.79 to 3.31 Å away), and lies 0.5 Å off the site. At a charge of +1, it has 5 O at 1.99 to 2.56 Å, where La had 8 O at 2.42 to 2.73 Å (of which 3 O are now 2.94 to 3.13 Å away), and lies 0.6 Å off the site, and one O atom has moved 1.8 Å off its site, and two O have formed a bond of 1.44 Å. At a charge of +2, with one unpaired electron and 78% of the atoms' spin on two O, it has 6 O at 1.99 to 2.83 Å, where La had 8 O at 2.42 to 2.73 Å (of which 2 O are now 2.78 to 2.95 Å away), and lies 0.6 Å off the site, and one O atom has moved 1.9 Å off its site, and two O have formed a bond of 1.36 Å. At a charge of +3, it has 6 O at 2.08 to 2.64 Å, where La had 8 O at 2.42 to 2.73 Å (of which 2 O are now 2.65 Å away), and lies 0.7 Å off the site, and one O atom has moved 1.6 Å towards the defect's site, and two O have formed a bond of 1.41 Å.", "At a charge of +2, HSE06 leaves a force of 1.7 eV/Å, net of any in the perfect cell, on an atom, so that state might gain up to some tenths of an eV by relaxing.", "The charge +2 is stable by only 0.02 eV, which is within this method's error, so it may not be stable at all. In such a compound of Bi, HSE06's gap may be too wide as well as too narrow, and the levels' depths err with it.", "The remaining notes are on the crystal's structure and ground state.", "The crystal lies 18 meV per atom above another structure of this formula, one from our own calculations in space group P2_1/c."]}, "run_times": {"this_property": ["Our DFT code, r²SCAN single point (12 atoms, 48 k-points): 10 s on 4 vCPUs (AMD EPYC).", "Our DFT code, HSE06 single point with band energies (12 atoms, 90 k-points, bands at 1 k-point): 98 s on 16 vCPUs (AMD EPYC).", "Our DFT code, r²SCAN single point with band energies (12 atoms, 128 k-points, bands at 4 k-points): 13 s on 4 vCPUs (AMD EPYC).", "Our DFT code, r²SCAN DFPT Γ-point phonons, permittivity and Born charges with their ground state (12 atoms, 90 k-points, further k-points of its own for the field's response): 91 s on 16 vCPUs (AMD EPYC).", "pydefect, finite-size charge corrections, 30 runs: 2 to 4 s each on 4 vCPUs, summing to 68 s.", "Its runs, timed or not, include those on the perfect crystal, and the semilocal search for the defect's structures."]}}